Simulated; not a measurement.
{"formula": "LaCu2O4", "space_group": "C2/c", "property": "surface energy and band edges", "of": {"face": "(1 1 0)", "terminations": ["O, with O at 0.13 Å and La at 0.25 Å beneath it as cut", "O, with O at 0.86 Å and 3 Cu at 0.99 Å beneath it as cut"]}, "method": {"name": "r²SCAN on a slab", "program": "dft"}, "notes": ["The cut breaks 12.0 La–O (2.50 to 2.53 Å) and 6.0 Cu–O (1.93 to 1.94 Å) bonds per nm², for the two new faces together.", "The slab's two sides differ, so its energy and stress are their means, and any pair of numbers is in the order of the terminations.", "The slab is bare and stoichiometric. A learned potential (PET-OMat) chose its cut.", "The remaining notes are on the crystal's structure and ground state.", "r²SCAN can choose the wrong magnetic order, or give one to a crystal that really has none."], "caution": "Some of these results are doubtful; see the notes after them.", "values": {"mean_surface_energy_J_per_m2": null, "ionisation_energy_eV": null, "electron_affinity_eV": null}, "structure": {"cell": {"a": 8.201, "b": 9.746, "c": 5.843, "beta": 133.87}, "sites": [["La", "4e", 0, 0.3754, 0.25], ["Cu", "4a", 0, 0, 0], ["Cu", "4c", 0.25, 0.25, 0], ["O", "8f", 0.1504, 0.1757, 0.1761], ["O", "8f", 0.2261, 0.4221, 0.1117]], "relaxed_in": "r²SCAN", "starting_structure": "a calculated one from the Materials Project", "slab": {"atoms": 56, "thickness_A": 20.2, "surface_cell": {"a": 5.84, "b": 6.37, "gamma": 63.5}}}, "ground_state": {"method": "r²SCAN", "program": "dft", "energy_above_hull_meV_per_atom": 0, "magnetic_order": "antiferromagnetic", "kind_of_order_is_decided_in_this_method": false}, "notes_on_the_results": {"notes": ["As cut, the slab has an electric field inside, from a polar cut or from charge that passes between its sides, and it wasn't relaxed. Another termination of this face needn't have one. Such a field tilts a slab's levels, and makes its energy depend on its thickness. So its figures are unreliable, and none is given as a value.", "The remaining notes are on the crystal's structure and ground state.", "The magnetic order is undecided, since the lowest states are too close to rank with confidence.", "Without a U, the gap in r²SCAN of a compound with moments on an open d shell can be several times too narrow."], "on_the_method": {"known_error": "None applies, since it gives no value."}}, "run_times": {"this_property": ["The learned potential PET-OMat, first guess at the structure, which DFT may not use (14 atoms): 14 s on 4 vCPUs (Intel Xeon).", "The learned potential PET-OMat, screening and relaxations of candidate slabs, 3 runs (at most 96 atoms): from 2.2 min (1 face) to 6.6 min (13 faces) on 16 vCPUs (AMD EPYC), summing to 12 min.", "r²SCAN single point, 21 runs (spin-polarised): from 13 s (14 atoms, 175 k-points) to 18 min (56 atoms, 90 k-points, cell with vacuum) on 16 vCPUs, summing to 1.7 h.", "r²SCAN single point, 3 runs (112 atoms, 54 k-points, spin-polarised, cell with vacuum): 18 to 26 min each on 32 vCPUs (Intel Xeon), summing to 63 min.", "r²SCAN single point (14 atoms, 210 k-points, spin-polarised): 68 s on 4 vCPUs (Intel Xeon).", "r²SCAN single point (56 atoms, 15 k-points, spin-polarised, cell with vacuum): 2.5 min on 16 vCPUs (AMD EPYC).", "r²SCAN single point (14 atoms, 1,170 k-points, spin-polarised): 6 s on one H100 GPU.", "r²SCAN relaxation in a fixed cell (56 atoms, 12 k-points, spin-polarised, cell with vacuum, 6 steps): 2.3 min on 16 vCPUs (AMD EPYC).", "r²SCAN relaxation in a fixed cell, 5 runs (spin-polarised, cell with vacuum): from 4.8 min (84 atoms, 12 k-points, 7 steps) to 14 min (84 atoms, 24 k-points, 8 steps) on 16 vCPUs, summing to 41 min.", "r²SCAN relaxation in a fixed cell (112 atoms, 24 k-points, spin-polarised, cell with vacuum, 6 steps): 11 min on 32 vCPUs (Intel Xeon).", "r²SCAN single point with band energies, 3 runs (spin-polarised): from 15 s (14 atoms, 5×5×5 k-mesh, bands at 1 k-point) to 5.3 min (112 atoms, 15 k-points, bands at 17 k-points, cell with vacuum) on 16 vCPUs, summing to 9.6 min.", "r²SCAN single point with band energies (14 atoms, 48 k-points, bands at 1 k-point, spin-polarised): 24 s on 4 vCPUs (Intel Xeon).", "HSE06 single point with band energies (14 atoms, 48 k-points, bands at 1 k-point, spin-polarised): 73 s on 16 vCPUs (Intel Xeon).", "HSE06 single point, 2 runs (6 k-points, spin-polarised, cell with vacuum): 3.5 min (56 atoms) and 41 min (84 atoms) on 16 vCPUs.", "HSE06 single point (84 atoms, 8 k-points, spin-polarised, cell with vacuum): 26 min on 32 vCPUs (Intel Xeon).", "Together these used 110 vCPU-hours and 6 s of an H100.", "These runs were for 5 cuts of its faces together."]}}